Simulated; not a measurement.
{"formula": "Cs2GeCl5F", "space_group": "I4mm", "property": "effective masses", "method": {"name": "r²SCAN+rVV10 without spin–orbit coupling or phonons, as the bare bands' conductivity masses, averaged over each edge's carriers at 300 K", "program": "The DFT code and BoltzTraP2 26.3.1", "known_error": "In our tests against HSE06 with spin–orbit coupling, r²SCAN's mean masses were 8% off for the electrons of 12 semiconductors and 13% off for the holes of nine, which were mostly too light."}, "notes": ["A carrier's mass is the harmonic mean over directions.", "The distance to the next band is the least at one k-point, among the states within 0.1 eV of the edge.", "Values are capped at 50 mₑ. A heavier mass is only rough, and the interpolation's noise can make it far too light.", "The remaining notes are on the crystal's structure and ground state.", "The gap of a halide in r²SCAN+rVV10 is typically 25 to 35% too narrow, by our tests."], "values": {"electron_mass_mₑ": 0.68, "electron_masses_by_direction_mₑ": {"in the ab plane": 0.64, "along c": 0.8}, "electron_density_of_states_mass_mₑ": 0.66, "effective_density_of_conduction_states_at_300_K_per_cm3": 1.4e+19, "conduction_bottom_at": "Γ", "distance_to_the_next_conduction_band_eV": 3.41, "hole_mass_mₑ": 2.1, "hole_masses_by_direction_mₑ": {"in the ab plane": 1.4, "along c": "over 50"}, "hole_density_of_states_mass_mₑ": 4.0, "effective_density_of_valence_states_at_300_K_per_cm3": 2e+20, "valence_top_at": "Γ", "distance_to_the_next_valence_band_eV": 0.17}, "structure": {"cell": {"a": 7.065, "c": 10.162}, "sites": [["Cs", "4b", 0, 0.5, 0], ["Ge", "2a", 0, 0, 0.249], ["Cl", "2a", 0, 0, 0.4774], ["Cl", "8c", 0.2314, 0.2314, 0.2481], ["F", "2a", 0, 0, 0.0723]], "relaxed_in": "r²SCAN+rVV10", "starting_structure": "a calculated one from the Alexandria database"}, "ground_state": {"method": "r²SCAN+rVV10", "program": "dft", "energy_above_hull_meV_per_atom": 17, "magnetic_order": "none"}, "notes_on_the_results": {"notes": ["Holes, whose edge lies at Γ: 1.40 mₑ in the ab plane and 290 along c, with a harmonic mean of 2.09. Their density-of-states mass, with all bands and valleys, is 3.98 mₑ. At the edge's own wavevector, the next band lies 0.25 eV lower. Among the states within 0.1 eV of the edge, that vertical distance falls to about 0.17 eV."]}, "run_times": {"this_property": ["r²SCAN+rVV10 single point with band energies (9 atoms, 75 k-points, bands at 27 k-points): 18 s on 4 vCPUs (Intel Xeon).", "r²SCAN+rVV10 single point with band energies, 4 runs (9 atoms, 75 k-points): from 10 s (bands at 320 k-points) to 20 s (bands at 142 k-points) on 16 vCPUs, summing to 64 s.", "BoltzTraP2, band interpolation and Boltzmann transport (9 atoms, 4 bands, 271 irreducible k-points): 5 s on 4 vCPUs (Intel Xeon).", "Together these used 19 vCPU-minutes."]}}